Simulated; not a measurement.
{"formula": "Sr2YVO6", "space_group": "C2/m", "property": "band gap", "method": {"name": "HSE06, without phonons or spin–orbit coupling, but for the values that name the coupling", "program": "dft", "known_error": "In our tests on 25 oxides of early transition metals to which it gave 2 to 4 eV, HSE06 missed the measured gap, mostly an edge of absorption, by 0.4 eV on average, and was usually too wide."}, "notes": ["Coordinates of k are in the reciprocal axes of the conventional cell."], "values": {"band_gap_eV": 3.0, "gap_type": "direct", "valence_top_at": "zone-boundary point k = (1, 0, 0)", "conduction_bottom_at": "zone-boundary point k = (1, 0, 0)", "least_direct_gap_eV": 3.0, "band_gap_with_spin_orbit_eV": 3.0}, "structure": {"cell": {"a": 9.828, "b": 5.697, "c": 5.76, "beta": 125.08}, "sites": [["Sr", "4i", 0.2473, 0, 0.7393], ["Y", "2a", 0, 0, 0], ["V", "2d", 0, 0.5, 0.5], ["O", "4i", 0.2721, 0, 0.201], ["O", "8j", 0.039, 0.2677, 0.3118]], "relaxed_in": "r²SCAN", "starting_structure": "a calculated one from the Alexandria database"}, "ground_state": {"method": "r²SCAN", "program": "dft", "energy_above_hull_meV_per_atom": 117, "band_gap_eV": 1.93, "magnetic_order": "none"}, "notes_on_the_results": {"notes": ["Spin–orbit coupling doesn't change the gap in r²SCAN on this structure, and so is taken not to change HSE06's."]}, "run_times": {"this_property": ["HSE06 single point (10 atoms, 4×4×4 k-mesh): 12 s on 16 vCPUs (AMD EPYC).", "r²SCAN+SOC single point with band energies (10 atoms, 4×4×4 k-mesh, with a search for the band edges over many further k-points): 8 s on 16 vCPUs (AMD EPYC).", "Together these used 5.3 vCPU-minutes.", "Of these, the runs added for a study of the band edges with spin–orbit coupling (methods run: r²SCAN+SOC) used 2.1 vCPU-minutes.", "A calculation may also rest on runs that weren't added for it."]}}